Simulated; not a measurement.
{"conductor": "Ag (fcc)", "boundary": "Σ11 (332)[1-10] symmetric tilt boundary", "disorientation_deg": 50.5, "series": ["The resistance of grain boundaries in Ag (fcc): symmetric tilt about [1-10]", "The resistance of grain boundaries in Ag (fcc): the misorientation of the (113) twin, on other planes through [1-10]", "The resistance of the Σ11 (332)[1-10] symmetric tilt boundary in cubic conductors"], "method": "Landauer transmission at zero bias between two semi-infinite perfect crystals, from plane-wave PAW DFT in our DFT code, in r²SCAN, PBEsol and LAK (the meta-GGA of Lebeda, Aschebrock and Kümmel), all on one structure. The junction's potential comes from a slab of 112 atoms, with about 15 Å or more of each crystal, k-points that span 38 Å or more, a Gaussian smearing of 0.1 eV and no search for lower electronic states. Each crystal's potential comes from a bulk run of its own. The plane waves fade out smoothly around 420 eV in r²SCAN, 330 eV in PBEsol and 570 eV in LAK. The conductance per area, G, is averaged over the electrons' energies at 300 K, with the atoms at rest, and is summed over 937 inequivalent k-points in r²SCAN, which the program refined. With G₁ and G₂ the perfect crystals' ballistic conductances, the specific resistance is 1/G − (1/G₁ + 1/G₂)/2, a formula that takes the arriving electrons' directions to be randomised. 1 fΩ m² is 10⁻¹⁵ Ω m². In r²SCAN, PBEsol and LAK we left out the program's second self-consistent run, at 300 K and on refined k-points.", "structure_found_by": "The clean boundary is flat, ordered and at 0 K. 3,431 trials on interatomic potentials, ranked by the learned potential PET-MAD, proposed its forms. r²SCAN relaxed the best in a periodic bicrystal, whose boundaries are about 13 Å apart, and this is the lowest that ended soundly, or the simplest that ties with it. It was then set between two perfect crystals at r²SCAN's lattice, which were held at the offset of that bicrystal's grains, and r²SCAN relaxed the 20 Å between them again, in a slab with about 7 Å or more of each.", "tests": "On 15 ordered grain boundaries in 11 conductors, 25 Å of each crystal in the slab changed the resistance by at most 0.5%. Relaxing a region about 10 Å thicker around each of those boundaries changed its resistance by at most 2%. As a second code, SIESTA with TBtrans repeated 200 of our smaller ordered boundaries in PBEsol, on the same structures and by the same formula. Of those, 95 had a guest, and 183 were drawn at random. It gave no result on 2 more. Our DFT code's whole resistance differed from SIESTA's by a median 1.3%, and by at most 20%.", "lab_check": "This method missed its lab check. As a share of what measured polycrystals show for each boundary crossed, which is itself uncertain by up to twofold, the median resistance of clean coincidence boundaries was about 90% in Al, 20% in Cu and 20% in Ni. Against less certain measurements it was about 50% in Au and 80% in Mo. Aluminium's coherent twin resisted 9 times as much as in its one measurement, in each of two programs. Earlier studies by this method missed too, as real boundaries in bulk metals resisted more than the calculated ones.", "results": {"r²SCAN": {"specific_resistance_fOhm_m2": 0.17, "conductance_per_fOhm_m2": 0.7573, "perfect_crystal's_ballistic_conductance_per_fOhm_m2": 0.869, "percent_of_channels_reflected": 12.9, "program's_estimate_of_the_k_sum's_error_in_the_conductance_percent": 0.2}, "PBEsol": {"specific_resistance_fOhm_m2": 0.185, "conductance_per_fOhm_m2": 0.7456, "perfect_crystal's_ballistic_conductance_per_fOhm_m2": 0.865, "percent_of_channels_reflected": 13.8, "program's_estimate_of_the_k_sum's_error_in_the_conductance_percent": 0.2}, "LAK": {"specific_resistance_fOhm_m2": 0.162, "conductance_per_fOhm_m2": 0.7636, "perfect_crystal's_ballistic_conductance_per_fOhm_m2": 0.871, "percent_of_channels_reflected": 12.4, "program's_estimate_of_the_k_sum's_error_in_the_conductance_percent": 0.2}}, "range_across_methods_as_percent_of_their_mean": 13.5, "resistivity_that_one_such_boundary_across_a_line_every_10_nm_would_add_uOhm_cm": {"r²SCAN": 1.7, "PBEsol": 1.85, "LAK": 1.62}, "copper_calculated_likewise": {"boundary": "Σ11 (332)[1-10] symmetric tilt boundary", "specific_resistance_fOhm_m2": {"r²SCAN": 0.185, "PBEsol": 0.184, "LAK": 0.188}, "this_boundary's_over_that": {"r²SCAN": 0.92, "PBEsol": 1.0, "LAK": 0.86}}, "the_boundary": {"about": "In r²SCAN, for the clean boundary in the periodic bicrystal. A bond joins atoms within 3.5 Å. An atom is disturbed if its neighbours lie, as a root mean square, over a tenth of the shortest bond from their places in either grain.", "lattice_constants_A": [4.105, 4.105, 4.105], "energy_J_m2": 0.438, "excess_volume_A3_per_A2": 0.27, "repeat's_area_A2": 39.5, "the_boundary's_plane_is": "a glide plane", "disturbed_atoms_per_nm2": 30.4, "net_bonds_missing_per_nm2": 15.2, "shortest_distances_A": {"bicrystal": {"Ag–Ag": 2.71}, "bulk": {"Ag–Ag": 2.9}}}, "its_electrons": {"method": "r²SCAN", "percent_reflected_at_0.15_eV_below_the_Fermi_level_at_it_and_0.15_eV_above": [12, 13, 14], "least_and_most_Bader_charge_e": {"between_the_crystals": {"Ag": [-0.02, 0.01]}, "in_the_lower_crystal": {"Ag": 0.0}}}, "structure": {"repeat_in_the_plane_A": [[2.9027, 0.0, 0.0], [0.0, 13.6149, 0.0]], "lower_crystal": {"fills_the_heights_below_A": 3.198, "vectors_A": [[-2.9027, 0.0, 0.0], [0.0, -13.6149, 0.0], [1.4514, 2.4754, 0.4376]], "atoms_A": [["Ag", 1.451, 10.211, 6.48]]}, "atoms_between_A": [["Ag", 0.0, 6.501, 3.41], ["Ag", 1.451, 8.971, 3.856], ["Ag", 0.0, 11.432, 4.303], ["Ag", 1.451, 0.296, 4.717], ["Ag", 0.0, 2.781, 5.15], ["Ag", 1.451, 5.267, 5.591], ["Ag", 0.0, 7.742, 6.047], ["Ag", 1.451, 10.184, 6.519], ["Ag", 0.0, 12.671, 6.912], ["Ag", 1.451, 1.534, 7.322], ["Ag", 0.0, 4.02, 7.754], ["Ag", 1.451, 6.519, 8.213], ["Ag", 0.0, 8.92, 8.753], ["Ag", 1.451, 11.443, 9.098], ["Ag", 0.0, 0.321, 9.521], ["Ag", 1.451, 2.754, 9.917], ["Ag", 0.0, 5.328, 10.329], ["Ag", 1.451, 7.675, 11.13], ["Ag", 0.0, 10.209, 11.26], ["Ag", 1.451, 12.802, 11.698], ["Ag", 0.0, 1.557, 12.302], ["Ag", 1.451, 4.048, 12.338], ["Ag", 1.451, 10.855, 13.583], ["Ag", 0.0, 8.365, 13.619], ["Ag", 1.451, 5.994, 14.223], ["Ag", 0.0, 3.402, 14.661], ["Ag", 1.451, 0.868, 14.791], ["Ag", 0.0, 12.135, 15.592], ["Ag", 1.451, 9.561, 16.004], ["Ag", 0.0, 7.129, 16.4], ["Ag", 1.451, 4.635, 16.823], ["Ag", 0.0, 2.112, 17.169], ["Ag", 1.451, 13.327, 17.708], ["Ag", 0.0, 10.828, 18.167], ["Ag", 1.451, 8.341, 18.599], ["Ag", 0.0, 5.864, 19.009], ["Ag", 1.451, 3.377, 19.403], ["Ag", 0.0, 0.934, 19.875], ["Ag", 1.451, 12.075, 20.33], ["Ag", 0.0, 9.589, 20.771], ["Ag", 1.451, 7.104, 21.204], ["Ag", 0.0, 4.625, 21.618], ["Ag", 1.451, 2.164, 22.065], ["Ag", 0.0, 13.309, 22.511]], "upper_crystal": {"fills_the_heights_above_A": 22.723, "vectors_A": [[2.9027, 0.0, 0.0], [0.0, 13.6149, 0.0], [-1.4514, -2.4754, 0.4376]], "atoms_A": [["Ag", 1.451, 3.404, 19.441]]}}, "run_times": ["r²SCAN relaxation between two leads, in our DFT code (76 atoms): 10 s on one H100.", "r²SCAN transmission in our DFT code (112 atoms): 96 s on one H100.", "PBEsol transmission in our DFT code (112 atoms): 76 s on one H100.", "LAK transmission in our DFT code (112 atoms): 107 s on one H100."]}